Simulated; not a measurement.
{"formula": "Y3Au4Al4", "space_group": "Immm", "property": "optical response and colour of a metal", "method": {"name": "r²SCAN", "program": "dft", "known_error": "In our tests on 21 metals, its reflectance near 633 nm missed the measured one by 4 percentage points in the median, but by 19 to 28 in copper, TiN and AuAl₂, and in an earlier test by 38 in VN."}, "notes": ["The spectrum is that of independent particles, without local fields or spin–orbit coupling. The free electrons' damping isn't calculated, but taken as 0.1 eV. The transitions between bands are smeared by 0.1 eV, and their lifetimes, which would smooth peaks and dips, are left out.", "A reflectance is a flat surface's at normal incidence, and the colour is that of its mirror reflection in daylight. They and ε are means over polarisations. The film is free-standing and has that mean ε, and the sunlight is AM1.5G. The sphere is far smaller than the wavelength, and a value for a range is a mean over photon energy. The dip is the lowest clear local minimum from 390 to 750 nm, and its place is only rough.", "r²SCAN puts the filled d bands of Au too high, so any transitions from them begin too low, in a true metal by some tenths of an eV.", "The lowest plasmon is taken as the first energy at which ε₁ rises through zero with an ε₂ under 2, or under 5 if that zero is sharp. The strongest peak of energy loss can lie far higher. Over 8 eV ε₁ often grazes zero, so the plasmon can be many eV wide, and another zero could have counted. Its energy hasn't been tested against measurement."], "structure": {"cell": {"a": 3.748, "b": 4.513, "c": 26.704}, "sites": [["Y", "2a", 0, 0, 0], ["Y", "4j", 0.5, 0, 0.3558], ["Au", "4i", 0, 0, 0.262], ["Au", "4j", 0.5, 0, 0.0954], ["Al", "4i", 0, 0, 0.4511], ["Al", "4j", 0.5, 0, 0.1912]], "relaxed_in": "r²SCAN", "starting_structure": "a calculated one from the Alexandria database"}, "values": {"unscreened_plasma_energy_of_free_electrons_eV": 4.54, "least_unscreened_plasma_energy_over_polarisations_eV": 3.42, "polarisation_of_plasmon_and_onset": "along a", "lowest_plasmon_eV": 12.58, "interband_onset_eV": null, "reflectance_percent": {"450 nm": 34, "550 nm": 45, "633 nm": 60, "650 nm": 61}, "permittivity_at_633_nm": {"ε1": -6.2, "ε2": 10}, "dip_in_reflectance": {"wavelength_nm": 460, "reflectance_percent": 33}, "interband_ε2": {"0.5 eV": 77, "0.75 eV": 49, "1 eV": 27, "1.25 eV": 19, "1.5 eV": 16, "2 eV": 9.6, "3 eV": 9.0, "5 eV": 7.8}, "plasmonic_quality_−ε1/ε2_at_633_nm": 0.6, "colour_CIELAB": {"L*": 74, "a*": 9, "b*": 15, "C*": 17}, "sunlight_absorbed_by_an_opaque_piece_percent": 40, "daylight_through_a_10_nm_film_percent": 46, "width_of_hyperbolic_range_eV": 0.0, "absorption_of_a_small_sphere_in_water_um2_per_um3": {"400 to 700 nm": 24, "700 to 1350 nm": 6.3}, "mean_interband_ε2_from_800_to_2500_nm": 34}, "ground_state": {"method": "r²SCAN", "program": "dft", "energy_above_hull_meV_per_atom": 87, "magnetic_order": "none"}, "notes_on_the_results": {"notes": ["The free electrons' plasma energy is 4.54 eV (5.7 along a, 4.2 along b and 3.4 along c). The plasmon is given for light polarised along a, where the crystal conducts best. That polarisation's ε₁ first rises through zero at 3.00 eV, but with an ε₂ of 7.4 that is too damped to count as a plasmon. The lowest zero that is sharp, or has little loss, is the plasmon at 12.58 eV.", "Up to 8 eV, the mean ε₂ of the transitions between bands has a local peak of 13 at 3.8 eV. For light polarised along a, the ε₂ of the transitions between bands is already over 1 at 0.3 eV, the lowest energy that is looked at, so no onset is given. A clear window, in which it stays under 1 just above the plasmon, is looked for only where the plasmon lies under 5 eV.", "At 633 nm, by axis, ε is −7.8 + 9.4i along a, −3.3 + 13i along b and −7.6 + 9.0i along c. Depending on the polarisation, it reflects 63% along a, 52% along b and 63% along c, a contrast of 11 points.", "Between 0.5 and 5 eV, a small sphere of it in water absorbs with its most prominent peak at 2.26 eV, where its cross-section for each volume is 31 μm² per μm³ and ε is −1.8 + 6.3i for the polarisation that absorbs most. By 5 eV that cross-section has risen further, to 66. The sphere's plasmon needs ε₁ near −3.5 and a small ε₂.", "From 2.34 eV to 3.00 eV, ε₁ is negative for one polarisation and positive for another, and that is the widest of several such stretches. But to count as hyperbolic it has to be larger in size than ε₂ in both, and no such range is 0.05 eV wide. Within that stretch it comes nearest at 2.47 eV, where ε is −1.7 + 8.4i along a, 1.5 + 7.2i along b and 0.68 + 6.8i along c.", "The remaining notes are on the crystal's structure and ground state.", "Another structure of this formula, one built by analogy with a form of Ho₃Au₄Al₄, in space group Immm too but with its atoms arranged differently, lies 85 meV per atom below the crystal."]}, "run_times": {"this_property": ["r²SCAN single point with independent-particle optics (11 atoms, 288 k-points, 145 bands, k·p interpolation between the k-points): 2.3 min on 4 vCPUs (Intel Xeon)."]}}